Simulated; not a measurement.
{"formula": "Cs2GeCl6", "space_group": "Fm-3m", "property": "point defect", "of": {"defect": "Fe on Ge's site"}, "method": {"name": "r²SCAN+rVV10 supercell at one k-point, searched from several starting structures in PBEsol, corrected for its size, and set against HSE06's band edges", "program": "VASP 6.6.1, with our DFT code for the band edges and the permittivity, and pydefect 0.10.1 for the correction", "known_error": "Twenty-nine levels of Ti to Cu, nearly all in tetrahedral semiconductors, were 0.2 eV from measured ones on average, but both in gaps of over 3.5 eV were 0.8 too high; formation energies were 0.5 eV off for Schottky and Frenkel pairs, nearly all in halides, and a like calculation of neutral oxygen vacancies was 0.8 eV off."}, "notes": ["Charges from +2 to −4 were calculated, in a supercell of 54 atoms whose images lie 12.4 Å apart. There, at one mean-value k-point, away from Γ, VASP relaxed 35 defect structures with PBEsol, and then, with r²SCAN+rVV10, the best at each charge that the defect held. A relaxation stops, often at its first step in the second functional, once it is predicted to gain under 4 meV more in the first or 8 meV in the second, and that gain is counted. One that runs out of steps may have up to 50 meV left. The size correction (after Kumagai and Oba) uses a static permittivity of 5.0.", "Only the nearest neighbours are listed, so longer bonds may be left out.", "The remaining notes are on the crystal's structure and ground state.", "The gap of a halide in r²SCAN+rVV10 is typically 25 to 35% too narrow, by our tests."], "caution": "Some of these results are doubtful; see the notes after them.", "values": {"stable_charges": null, "transition_levels": null, "formation_energy_with_fermi_level_at_valence_band_top_eV": null, "formation_energy_with_fermi_level_in_mid_gap_eV": null}, "structure": {"cell": {"a": 10.147}, "sites": [["Cs", "8c", 0.25, 0.25, 0.25], ["Ge", "4a", 0, 0, 0], ["Cl", "24e", 0.2281, 0, 0]], "relaxed_in": "r²SCAN+rVV10", "starting_structure": "a measured one from the Crystallography Open Database"}, "ground_state": {"method": "r²SCAN+rVV10", "program": "our DFT code", "energy_above_hull_meV_per_atom": 0, "magnetic_order": "none"}, "notes_on_the_results": {"notes": ["The band edges are HSE06's, by our DFT code, 3.5 eV apart. Aligned by the mean electrostatic potential, HSE06's valence-band top lies 0.61 eV below r²SCAN+rVV10's, and its conduction-band bottom 0.34 eV above r²SCAN+rVV10's, whose gap is 2.52 eV with the supercell's settings. Unless it is said below, a deep level stays put while those edges move, so its depth changes by that edge's shift.", "The defect's levels aren't settled, since at a charge of +2 and −2 a run didn't finish or didn't settle.", "The study goes on without counting those runs of the defect, so none of the numbers below is settled. That leaves no calculated state at a charge of +2, though one there may be stable. It may lie far lower, so any formation energy below may be far too high, and any charge beyond those that were calculated is a guess. As the Fermi level rises through the gap, the defect's charge goes from +1 to 0, then −1. (+1/0) lies 0.65 eV above the valence-band top and 2.81 eV below the conduction-band bottom. (0/−1) lies 1.59 eV above the valence-band top and 1.88 eV below the conduction-band bottom.", "At a charge of −1, with five unpaired electrons and 85% of the atoms' spin on one Fe, it has 6 Cl at 2.41 Å, where Ge had 6 Cl at 2.32 Å. At a charge of 0, with four unpaired electrons and 92% of the atoms' spin on one Fe, it has 6 Cl at 2.33 Å, where Ge had 6 Cl at 2.32 Å. At a charge of +1, with three unpaired electrons and 96% of the atoms' spin on one Fe, it has 6 Cl at 2.25 Å, where Ge had 6 Cl at 2.32 Å.", "Formation energy, not settled: 1.28 eV with the Fermi level in mid-gap (0.77 eV at the valence-band top and −0.45 eV at the conduction-band bottom), under the conditions of growth that favour the defect most, with chemical potentials, counted from the elements at 0 K, of −1.85 eV for Fe and −1.53 eV for Ge, in equilibrium with Cl₂ gas at 1000 K and 1 bar, solid CsCl from the Materials Project and solid Cs₃Fe₂Cl₉ from the Materials Project. Where the energy is below zero, the defect would form until it had moved the Fermi level.", "At a charge of 0 the defect can capture an electron from the conduction-band bottom, which frees 1.88 eV. Its luminescence isn't settled, since its levels aren't, so these numbers are only for information. The atoms then move, by 2.7 amu^½ Å in mass-weighted distance, and give 0.53 eV to phonons, so the emission peaks at 1.35 eV. Of that relaxation, 0.23 eV is the correction for the cell's size, mostly for the ions' polarisation beyond it. The motion and its forces are only those within the cell. By the forces that set off that motion, the phonons' mean energy is 31 meV, and so the Huang–Rhys factor is 17. That makes the band 0.30 eV wide at half its height in the cold, and 0.41 eV at 300 K. The two states' parabolas cross 0.85 eV up, which is the classical barrier to capture without light. Any error in HSE06's gap passes into these energies.", "At a charge of −2 at least one starting structure didn't settle, or rearranged the whole cell, and is left out. Where Fe has a partly filled d or f shell, its levels are less sure, since r²SCAN misplaces such a shell. The spin isn't settled, since with two unpaired electrons the charge of 0 lies only about 0.06 eV higher than with four."]}, "run_times": {"this_property": ["Our DFT code, r²SCAN single point, 2 runs (9 atoms): 6 s (4×4×4 k-mesh) and 7 s (6×6×6 k-mesh) on 4 vCPUs (AMD EPYC).", "Our DFT code, r²SCAN single point with band energies, 2 runs (9 atoms, 4×4×4 k-mesh): 6 s (bands at 20 k-points) and 6 s (bands at 2 k-points) on 4 vCPUs (AMD EPYC).", "Our DFT code, HSE06 single point (9 atoms, 4×4×4 k-mesh): 11 s on 16 vCPUs (AMD EPYC).", "Our DFT code, r²SCAN single point with band energies (9 atoms, 4×4×4 k-mesh, bands at 4 k-points): 7 s on 4 vCPUs (Intel Xeon).", "Our DFT code, r²SCAN DFPT Γ-point phonons, permittivity and Born charges with their ground state (9 atoms, 4×4×4 k-mesh, further k-points of its own for the field's response): 11 s on 16 vCPUs (AMD EPYC).", "pydefect, finite-size charge corrections, 39 runs: 1 to 3 s each on 4 vCPUs, summing to 90 s.", "Its runs, timed or not, include those on the perfect crystal, and any on an element, but not those behind its hull of competing phases."]}}